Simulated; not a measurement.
{"formula": "Ac2Hg3O6", "space_group": "C2/m", "property": "relaxed structure and formation energy", "method": {"name": "r²SCAN", "program": "our DFT code", "known_error": "On oxides and halides in our tests, it missed measured formation enthalpies by 0.07 eV per atom and volumes by 1% on average."}, "notes": ["A learned potential took the relaxation's first steps, and DFT finished it. No distortion of lower symmetry was looked for, except any that an order of spins or orbitals brings, so the crystal may be unstable against one.", "The values with spin–orbit coupling rest on a further run, with no atom moved. All the others leave it out. In our tests on six compounds, our DFT code and VASP differed by 0.01 eV per atom on average in the coupling's effect on the formation energy.", "The hull is built from a list of measured and predicted phases of these elements, in the same method. Most of those were relaxed by a learned potential and then loosely by DFT, which in a few left the potential's cell as it was.", "A label such as Hg1 counts that element's sites, in the structure's order.", "The formation energy is relative to solid Hg, fcc Ac and O₂ molecules.", "Our list of phases has no other structure of this formula, so none was compared.", "Actinium has no stable isotope, so this crystal is radioactive.", "The gap in r²SCAN is typically 20 to 30% too narrow, by our tests."], "values": {"formation_energy_eV_per_atom": -1.927, "energy_above_hull_meV_per_atom": 0, "cohesive_energy_eV_per_atom": 4.24, "band_gap_eV": 2.69, "gap_is_direct": false, "least_direct_gap_eV": 2.79, "density_g_per_cm3": 9.08, "volume_Å3_per_atom": 19.14, "magnetic_order": "none", "formation_energy_with_spin_orbit_eV_per_atom": -1.938, "band_gap_with_spin_orbit_eV": 2.68, "least_direct_gap_with_spin_orbit_eV": 2.82, "dimensions_of_bonding": 3, "is_polar": false, "nearest_neighbours_Å": {"Hg–O": 1.97, "Ac–O": 2.48}, "neighbours": {"Hg1": "2 O at 1.97 Å (180° apart)", "Hg2": "2 O at 1.97 and 1.98 Å (177° apart)", "Ac": "7 O at 2.48 to 2.67 Å", "O1": "1 Hg at 1.97 Å and 2 Ac at 2.48 and 2.56 Å", "O2": "1 Hg at 1.98 Å and 3 Ac (2 at 2.58 and 1 at 2.67 Å)", "O3": "1 Hg at 1.97 Å and 2 Ac at 2.58 Å"}, "shortest_distances_of_other_pairs_Å": {"Hg–Hg": 3.33, "Hg–Ac": 3.65}, "lowest_mixture_of_other_formulas": [{"formula": "Ac2HgO4", "space_group": "C2/m", "share_of_atoms": 0.636, "formation_energy_eV_per_atom": -2.781, "structure_is_by_analogy": true}, {"formula": "HgO", "space_group": "Pnma", "share_of_atoms": 0.364, "formation_energy_eV_per_atom": -0.403, "structure_is_from": "the Materials Project"}], "energy_above_that_mixture_meV_per_atom": -10}, "structure": {"cell": {"a": 15.284, "b": 4.09, "c": 6.743, "beta": 92.5}, "sites": [["Hg", "2a", 0, 0, 0], ["Hg", "4i", 0.3303, 0, 0.9136], ["Ac", "4i", 0.1335, 0, 0.5641], ["O", "4i", 0.0188, 0, 0.2916], ["O", "4i", 0.3073, 0, 0.6217], ["O", "4i", 0.3474, 0, 0.205]], "relaxed_in": "r²SCAN", "before_relaxation": {"source": "a calculated one from the Alexandria database", "space_group": "C2/m", "cell": {"a": 15.494, "b": 4.141, "c": 6.804, "beta": 93.97}, "sites": [["Hg", "2a", 0, 0, 0], ["Hg", "4i", 0.3304, 0, 0.9173], ["Ac", "4i", 0.1341, 0, 0.5615], ["O", "4i", 0.0149, 0, 0.2956], ["O", "4i", 0.3087, 0, 0.621], ["O", "4i", 0.3446, 0, 0.2126]]}}, "notes_on_the_results": {"notes": ["Through its 7 O, Ac shares edges with 5 Ac. That count leaves out Hg.", "No moments survive from a start with parallel spins.", "The band gap is indirect, from the zone-boundary point k = (0.5, 0.5, 0) to Γ. The least direct gap lies at Γ. Here k is in the reciprocal axes of the conventional cell."]}, "run_times": {"relaxation_and_ground_state": ["The learned potential PET-MAD, first guess at the structure, which DFT may not use (11 atoms): 14 s on 4 vCPUs (AMD EPYC).", "Our DFT code, r²SCAN single point, 3 runs (11 atoms): from 8 s (36 k-points) to 50 s (200 k-points) on 4 vCPUs, summing to 88 s.", "Our DFT code, r²SCAN relaxation (11 atoms, 48 k-points, 8 steps): 72 s on 4 vCPUs (AMD EPYC).", "Our DFT code, r²SCAN single point with band energies (11 atoms, 48 k-points, bands at 92 k-points): 8 s on 16 vCPUs (AMD EPYC).", "Our DFT code, r²SCAN single point with band energies (11 atoms, 48 k-points, bands at 27 k-points): 15 s on 4 vCPUs (AMD EPYC).", "Our DFT code, r²SCAN+SOC single point with band energies (11 atoms, 36 k-points, bands at 10 k-points): 38 s on 16 vCPUs (Intel Xeon).", "Together these used 25 vCPU-minutes."]}}